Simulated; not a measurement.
{"property": "capture of carriers at a defect's level", "host": "hexagonal La₂O₃", "formula": "La2O3", "space_group": "P-3m1", "defect": "an interstitial O", "symbol": "O_i", "level": "(0/-1)", "method": "Every value is calculated by DFT, and not measured, in our plane-wave PAW DFT code. Each is under its method's name: the screened hybrid HSE06; DD-r²SCAN, which is r²SCAN with a share of 1/ε∞ = 0.225 of unscreened exact exchange; the middle-range hybrid HISS; or plain r²SCAN, whose gap is too narrow. The cell has 120 sites, on r²SCAN's lattice, with one mean-value k-point and smooth cutoffs centred on 510 eV (HSE06 and HISS) and 540 eV (DD-r²SCAN and r²SCAN). Each charge's start came from a search of many sites, shapes and spins in r²SCAN and HSE06, on an earlier build. HSE06 relaxed those starts. To find two states that a downhill path joins, one charge's structure is then given the other charge and relaxed. Each method relaxed both states at those spins, and followed each along the line through the minima, with closed shells kept unpolarised. Lower electronic states were searched for at both minima's structures, and not at the other points. The points take a looser SCF tolerance than the default, which moved a test's energy by under 0.2 meV. Where the carrier leaves its orbital on the defect, the difference of the two curves is extended as a straight line. Levels have Kumagai and Oba's correction (Phys. Rev. B 89, 195205), and count from that method's own band edges. The ions beyond the cell are added, as a second vibration that a point charge displaces, to the relaxation energies, Huang–Rhys factors, light, barriers and cross-sections. Cross-sections follow Alkauskas, Yan and Van de Walle (Phys. Rev. B 90, 075202), on each method's anharmonic curves. All take HSE06's electron–phonon coupling with the bands within 26 meV of the edge, uncorrected for the cell's charge, and a point charge's Sommerfeld factor at HSE06's harmonic mean mass. That analysis is by our own code. There is no spin–orbit coupling, dispersion term, vibrational entropy or narrowing of the gap by vibrations.", "lab_check": {"result": "This kind missed most of the marks that were set before it was compared with measurements. Only its levels passed. The figures are HSE06's, mostly for Si, Ge and GaN, and no gate oxide or silicon nitride was checked.", "levels": "Passed in HSE06 and DD-r²SCAN, and missed in the other two. 55 of 57 were found, and missed by 0.13 eV on average (10% of the gap), and by up to 0.67. DD-r²SCAN's missed by 0.13, HISS's by 0.18 and r²SCAN's by 0.28. Differences within a host missed by 0.14 eV, which is 90% of their mean size, though those over 0.2 eV had the right sign in 93% of pairs. The only three in oxides (Ga₂O₃ and ZnO) were all about 0.4 eV too shallow (34 to 71% of their depth). HSE06's gaps of GaN and AlN are 8% too narrow, and the other hybrids' 5 to 16% too wide. Oxides' gaps may be further off.", "relaxation_energies": "Missed. 20 were too large by 0.17 eV on average (53% of the measured mean), as an offset and not a factor, and the other hybrids' were larger still. In GaN about 0.07 eV of that comes from how the measured ones are defined. Changes within a host were good to 28%, and those over 0.1 eV had the right sign in 96% of pairs. Ten phonon energies were 37% too low, largely as they leave out the ions beyond the cell.", "light": "Missed. All 16 energies were too low, by 0.45 eV on average (17%; DD-r²SCAN's missed by 12% and HISS's by 11%) and by up to 1.3 in ZnO, though changes over 0.2 eV within a host all had the right sign. Ten widths in GaN were within 11% on average, but their order was unreliable.", "cross_sections": "Missed badly. 30 of 44 got a value. The 16 that release under three times their relaxation energy were off by a median factor of 10, and by up to 10⁵. The other 14 were off by a median factor of about 6,000, and by up to 10¹⁰ or more, nearly all too low, as were all 7 at attractive centres.", "barriers": "Missed. The cross-sections' own had a value for only 11, which missed by 0.02 eV on average, or as much as their size. Of the 16 classical barriers on the curves, 8 were under 0.1 eV, and the rest were 0.12 to 2.3 eV. So a high barrier or a small cross-section here doesn't show that the real capture is slow."}, "known_error": "A random sample, of 69 levels of 25 defects, was repeated in HSE06 in a cell about twice as large, at one k-point. In gaps over 2 eV the levels moved by 0.3% of the gap on average, the relaxation energies by 1.5% of their mean and the barriers by 5% of theirs. In narrower gaps those were 1.3%, 7% and 27%, the last mostly in a few cases. Cross-sections typically moved under twofold, but at worst by over 10⁵ (in Ge). By the later, fuller set of those repeats, about one in nine distances between the minima, and one in seven Huang–Rhys factors, moved by 10% or more. Searching 26 crossings in all coordinates changed their barriers by about 20% of their mean, and lowered 5 by over 0.1 eV. In a small cell, VASP's HSE06 repeated 172 sums of the two relaxation energies to 0.3% of their mean in the wider gaps, and to 0.5% in the narrower. In one more it ended in another electronic state, and was 55% higher. A barrier that rests on an extended curve is rough. Searching 61 defects again, with three times the random moves, found a lower state at 7 of their 183 stable charges (4%).", "definitions": "Q is the mass-weighted distance along the straight line from the higher charge's minimum (x = 0) to the lower's (x = 1). A charge's relaxation energy is its energy at the other's structure above its own minimum. Its phonon energy is from the cell's curvature along Q about that minimum, and its Huang–Rhys factor counts the phonons in its relaxation. A barrier on the curves is the least classical energy at which the two states meet, with the carrier at its band's edge. Tunnelling or a crossing off the line can make a real activation energy far lower, and a repulsive centre's field adds to it. Marcus's is (released − λ)²/4λ, for the mean relaxation energy λ, where the two are within twofold. A capture is inverted if it releases more than the final charge's relaxation energy. Light's energies are vertical ones, between the level and that band's edge. They're given where they lie in the gap and both charges keep the carrier on the defect, and don't show that it glows. A width is at half height, for a Gaussian. It takes one vibration along the line for all those in the cell, and so is narrower than they would give wherever soft and stiff ones both take part. A cross-section is for direct capture by many phonons alone, into one final structure, and is the coefficient over √(3kT/m), with the density-of-states mass. It leaves out capture through excited or hydrogen-like states, other vibrations, Auger capture and light, so a real one can be far larger. The carrier is taken to be in its band, though many oxides trap holes by themselves. A host's atom between the sites, with an empty site beside it, has sometimes just swung aside by about 1 Å, with its bonds whole. A small v is a vacancy.", "notes_with_values_in_HSE06_unless_they_name_another_method": ["In this host HSE06 traps a hole with no defect, about 0.29 eV from its band's edge. So a defect binds one only by as much as its level is deeper than that.", "Some of these results are doubtful; see the notes after them."], "band_gap_eV": {"HSE06": 5.24, "DD-r²SCAN": 6.03, "HISS": 5.89, "r²SCAN": 4.23}, "level_above_valence_band_eV": {"HSE06": 4.96, "DD-r²SCAN": 5.48, "HISS": 5.63, "r²SCAN": 4.18}, "distance_between_the_minima_u½Å": {"HSE06": 2.74, "DD-r²SCAN": 2.74, "HISS": 2.73, "r²SCAN": 2.4}, "longest_move_of_an_atom_Å": {"HSE06": 0.1, "DD-r²SCAN": 0.1, "HISS": 0.1, "r²SCAN": 0.09}, "part_of_each_relaxation_energy_from_ions_beyond_the_cell_eV": 0.31, "states": [{"charge": 0, "net_spin_μB": 0, "structure_in_HSE06": "One O lies 0.71 Å from a 6-fold site of O, with 1 O at 1.43 Å and 4 La at 2.46 to 3.15 Å.", "relaxation_energy_eV": {"HSE06": 1.02, "DD-r²SCAN": 1.06, "HISS": 1.08, "r²SCAN": 0.87}, "phonon_energy_meV": {"HSE06": 28, "DD-r²SCAN": 29, "HISS": 30, "r²SCAN": 29}, "Huang_Rhys_factor": {"HSE06": 30.0, "DD-r²SCAN": 31.0, "HISS": 31.0, "r²SCAN": 25.0}}, {"charge": -1, "net_spin_μB": 1, "structure_in_HSE06": "One O lies 0.72 Å from a 6-fold site of O, with 1 O at 1.43 Å and 4 La at 2.47 to 3.16 Å.", "relaxation_is_a_rough_one_from_an_extended_curve_in": "HSE06, DD-r²SCAN, HISS and r²SCAN", "relaxation_energy_eV": {"HSE06": 0.87, "DD-r²SCAN": 0.94, "HISS": 0.92, "r²SCAN": 0.64}, "phonon_energy_meV": {"HSE06": 26, "DD-r²SCAN": 28, "HISS": 28, "r²SCAN": 25}, "Huang_Rhys_factor": {"HSE06": 26.0, "DD-r²SCAN": 28.0, "HISS": 27.0, "r²SCAN": 18.0}}], "electron_capture": {"reaction": "O_i(0) + e⁻ → O_i(-1)", "centre": "neutral", "energy_released_eV": {"HSE06": 0.28, "DD-r²SCAN": 0.56, "HISS": 0.26, "r²SCAN": 0.05}, "barrier_rests_on_an_extended_curve_in": "HSE06, DD-r²SCAN, HISS and r²SCAN", "barrier_on_the_curves_eV": {"DD-r²SCAN": 0.04}, "Marcus's_barrier_eV": {"HSE06": 0.12, "DD-r²SCAN": 0.05, "HISS": 0.14, "r²SCAN": 0.17}, "absorbed_light_that_frees_the_carrier_eV": {"HSE06": 1.3, "DD-r²SCAN": 1.62, "HISS": 1.34, "r²SCAN": 0.92}, "direct_multiphonon_cross_section_at_300_K_cm²": {"HSE06": 1.2e-15, "DD-r²SCAN": 1.4e-14, "HISS": 4.6e-16, "r²SCAN": 1.6e-16}, "its_range_among_the_hybrids_in_decades": 1.5, "in_HSE06": {"coupling_eV_per_u½Å": 0.06, "coupling_taken_at": "O_i(-1)", "Sommerfeld_factor_at_300_K": 1.0, "coefficient_at_300_K_cm³_per_s": 1.3e-08, "cross_section_cm²": {"150 K": 2.8e-16, "450 K": 2.2e-15}, "its_activation_energy_near_300_K_eV": 0.05}}, "hole_capture": {"reaction": "O_i(-1) + h⁺ → O_i(0)", "centre": "attractive", "energy_released_eV": {"HSE06": 4.96, "DD-r²SCAN": 5.48, "HISS": 5.63, "r²SCAN": 4.18}, "barrier_on_the_curves_eV": {"HSE06": "over 2.5", "DD-r²SCAN": "over 2.5", "HISS": "over 2.5", "r²SCAN": "over 2.5"}, "Marcus's_barrier_eV": {"HSE06": "over 2.5", "DD-r²SCAN": "over 2.5", "HISS": "over 2.5", "r²SCAN": "over 2.5"}, "emitted_light_eV": {"HSE06": 3.94, "DD-r²SCAN": 4.41, "HISS": 4.55, "r²SCAN": 3.3}, "its_width_at_0_K_eV": {"HSE06": 0.48, "DD-r²SCAN": 0.49, "HISS": 0.49, "r²SCAN": 0.46}, "doubts_on_the_cross_section": "In HSE06 the capture releases over three times its relaxation energy, where one vibration gives far too little, and other routes usually take over. The coupling along the line is very weak, as it is where symmetry forbids it, so other vibrations, or a band just past the edge, may carry the capture. An attractive centre often captures much faster through its hydrogen-like states.", "direct_multiphonon_cross_section_at_300_K_cm²": {"HSE06": "under 1e-24", "DD-r²SCAN": "under 1e-24", "HISS": "under 1e-24", "r²SCAN": "under 1e-24"}, "in_HSE06": {"coupling_eV_per_u½Å": 0.0027, "coupling_taken_at": "O_i(-1)", "Sommerfeld_factor_at_300_K": 8.5}}, "agreement_between_methods": {"the_level_lies": {"in the gap's upper half": "HSE06, DD-r²SCAN, HISS and r²SCAN"}, "the_lower_barrier_on_the_curves_is": {"the electron's": "HSE06, DD-r²SCAN, HISS and r²SCAN"}, "the_electron's_capture_is": {"not inverted": "HSE06, DD-r²SCAN, HISS and r²SCAN"}, "the_hole's_capture_is": {"inverted": "HSE06, DD-r²SCAN, HISS and r²SCAN"}, "range_of_λ_among_the_hybrids_as_percent_of_its_mean": 6}, "atoms_in_HSE06": {"orbital_that_takes_the_carrier": "By Löwdin's projections at x = 0.5 and one k-point, which can make like atoms differ, it has 12% on La6 (mostly d), 11% on La8 (mostly d), 11% on La9 (mostly d), 11% on La10 (mostly d), 11% on La7 (mostly d) and 11% on La11 (mostly d), and 25% on the half of the atoms that is furthest from the defect.", "bonds_and_near_distances_that_change_most_Å_from_0_to_-1": ["O14–La11 2.747 → 2.851", "La7–O13 2.741 → 2.844", "La6–O9 2.713 → 2.815", "O12–La9 2.724 → 2.819", "O15–La10 2.770 → 2.861", "O8–La7 2.722 → 2.812"], "columns": "atom | place at x = 0, in Å from the defect's middle | move to x = 1, in Å | moments at x = 0 and 1, in μB", "nearest_atoms": ["O1 | 0.00 0.00 0.00 | -0.02 0.02 0.00 | 0.00 0.00", "O2 | -1.05 -0.62 -0.74 | 0.02 -0.04 -0.01 | 0.00 0.00", "La1 | -0.49 2.06 1.26 | 0.00 0.01 0.01 | 0.00 0.00", "La2 | 1.53 -1.47 1.25 | -0.01 0.01 -0.02 | 0.00 0.01", "La3 | 1.47 0.83 -1.92 | 0.00 0.04 0.01 | 0.00 0.01", "O3 | 1.50 0.86 1.92 | -0.01 0.00 0.01 | 0.00 0.00", "La4 | -2.52 -1.46 1.18 | 0.00 0.00 -0.01 | 0.00 0.00", "O4 | -2.46 0.83 1.80 | 0.01 0.00 0.00 | 0.00 0.00", "O5 | -0.51 -2.55 1.81 | 0.00 0.00 -0.01 | 0.00 0.00", "O6 | -0.54 1.93 -2.55 | -0.01 0.01 0.00 | 0.00 0.00", "O7 | 1.41 -1.46 -2.54 | 0.00 0.09 0.03 | 0.00 0.03", "La5 | -2.58 0.84 -1.98 | 0.02 -0.01 0.00 | 0.00 0.00", "La6 | -0.56 -2.68 -1.99 | 0.06 -0.02 -0.04 | 0.00 0.13", "O8 | 3.42 -0.33 -0.34 | 0.00 0.04 0.02 | 0.00 0.00", "O9 | -2.48 -3.75 -0.40 | -0.03 -0.02 0.03 | 0.00 0.00", "La7 | 3.39 -2.58 -1.87 | -0.05 -0.03 -0.04 | 0.00 0.11", "O10 | -0.54 -2.62 -4.40 | -0.07 0.05 -0.04 | 0.00 0.03", "La8 | 1.45 -1.46 -4.98 | 0.00 -0.05 0.04 | 0.00 0.12", "O11 | 3.39 -4.86 -2.54 | 0.08 -0.04 0.03 | 0.00 0.03", "La9 | 1.44 -6.02 -1.89 | 0.00 0.06 -0.04 | 0.00 0.12", "O12 | -0.53 -7.13 -0.37 | -0.03 -0.02 0.03 | 0.00 0.00", "O13 | 5.38 -3.72 -0.37 | 0.04 -0.02 0.03 | 0.00 0.00", "O14 | 3.44 -7.13 -6.50 | 0.00 -0.04 -0.03 | 0.00 0.00", "O15 | -2.55 -3.73 -6.51 | -0.04 0.01 -0.03 | 0.00 0.00", "La10 | -0.53 -4.91 -5.02 | 0.05 0.03 0.04 | 0.00 0.11", "La11 | 3.40 -4.84 -4.97 | -0.05 0.03 0.04 | 0.00 0.11"]}, "curves_in_HSE06": {"columns": "x | Q in u½Å | the cell's energy in eV above its own minimum, of O_i(0) | of O_i(-1). Brackets mark a point that the curve leaves out, as one charge's electrons are changing their state there or before it, and a dash one that wasn't obtained.", "points": ["-1.90 | -5.22 | 2.601 | (2.755)", "-1.40 | -3.83 | 1.400 | (1.607)", "-0.92 | -2.51 | 0.600 | (0.851)", "-0.44 | -1.21 | 0.140 | (0.427)", "0.00 | 0.00 | 0.000 | (0.300)", "0.25 | 0.69 | 0.045 | (0.258)", "0.50 | 1.37 | 0.178 | 0.137", "0.75 | 2.06 | 0.401 | 0.037", "1.00 | 2.74 | 0.712 | 0.000", "1.49 | 4.09 | 1.580 | 0.159", "1.95 | 5.34 | 2.685 | 0.609", "2.43 | 6.65 | 4.142 | 1.404", "2.93 | 8.03 | 5.993 | 2.602"]}, "host_crystal": {"primitive_cell_Å": ["3.9352 0.0000 0.0000", "-1.9676 3.4080 0.0000", "0.0000 0.0000 6.1270"], "supercell_matrix": [[2, 4, 0], [2, -2, 0], [-1, -2, -2]], "nearest_image_Å": 13.6, "means_over_directions_in_r²SCAN": {"optical_permittivity": 4.45, "static_permittivity": 26.2, "mean_longitudinal_optical_phonon_meV": 64}, "masses_of_one_band_and_valley_in_HSE06": {"electron": {"density_of_states": 1.0, "harmonic_mean": 1.0}, "hole": {"density_of_states": 2.3, "harmonic_mean": 1.9}}}, "notes_on_the_results": {"notes_with_values_in_HSE06_unless_they_name_another_method": ["This O_i(-1) lies 1.99 eV above the lowest that was found at that charge, and so is metastable. The level between the two charges' lowest states is at 2.96 eV from the valence band's edge.", "O_i(-1) is never the lowest charge (a negative U), by at least 0.69 eV: 0 and -2 are equal at 2.27 eV from the valence band's edge.", "In DD-r²SCAN the carrier changes its orbital on the defect between the minima. The curves keep to one orbital, so barriers beyond that change are less sure.", "In r²SCAN part of the carrier's orbital lies far from the defect's middle, so its values may depend on the cell's size.", "With no defect, this host traps electrons in HSE06, and this level is little deeper than that, if at all. "]}, "run_times": ["HSE06 relaxation and search for lower electronic states in our DFT code, 4 runs (121 atoms): 24 to 41 s each on one H100.", "HSE06 in our DFT code: both charges' relaxations, the points of both curves, and the searches for lower electronic states (121 atoms): 160 s on one H100.", "HSE06 relaxation of the perfect supercell, and band edges in the primitive cell, in our DFT code (120 atoms): 19 s on one H200.", "HSE06 electron–phonon couplings with the band edges in our DFT code (121 atoms): 137 s on one H100.", "DD-r²SCAN in our DFT code: both charges' relaxations, the points of both curves, and the searches for lower electronic states (121 atoms): 230 s on one H100.", "DD-r²SCAN relaxation of the perfect supercell, and band edges in the primitive cell, in our DFT code (120 atoms): 19 s on one H200.", "HISS in our DFT code: both charges' relaxations, the points of both curves, and the searches for lower electronic states (121 atoms): 190 s on one H100.", "HISS relaxation of the perfect supercell, and band edges in the primitive cell, in our DFT code (120 atoms): 31 s on one H200.", "r²SCAN in our DFT code: both charges' relaxations, the points of both curves, and the searches for lower electronic states (121 atoms): 1,005 s on 32 vCPUs (AMD EPYC 9755).", "r²SCAN relaxation of the perfect supercell, and band edges in the primitive cell, in our DFT code (120 atoms): 18 s on 32 vCPUs (AMD EPYC)."]}